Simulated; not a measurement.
{"kind": "a ferroelectric domain wall's energy and its barrier to moving", "material": "GaN", "phase": "wurtzite (P6₃mc), whose non-polar parent has flat hexagonal layers. That phase is assumed, and needn't be the stable one, nor switch in practice", "condition": "on its own relaxed lattice", "wall": "180° wall on (31-40), an IDB* with a kink every 3½ cells, whose step moves those kinks", "method": "Plane-wave PAW DFT at 0 K, with no applied field and no zero-point energy, in our DFT code, whose builds are named with the runs below. The main method is r²SCAN+rVV10, on whose forces the structures were relaxed. The periodic cell has 140 sites and two walls, and is 27 Å long. Its first two vectors are the single domain's, and its third was free. The two domains were joined at a plane and relaxed, from 3 starts. The learned potential PET-MAD then relaxed 15 shaken or shifted copies of one wall, and found no other low form that passed our tests. The step is a climbing elastic band of 7 images, on which one wall moves by 0.76 Å to its next like place, everywhere at once. PET-MAD relaxed 4 starting paths, and DFT 1 of them, with steps that the potential proposed. All that was done again in r²SCAN and PBEsol, each from its own relaxed crystal. The values in LDA and HSE06 are single points on the main method's structures, stretched to each one's own lattice, which tend to agree better than separate relaxations would. Our DFT code's energies are on a 4×2×1 k-mesh through Γ, where the relaxations had it shifted, at a cutoff of 540 eV (510 in HSE06). Its search for lower electronic states was on for each of those points, which were closed shells, without spin. A real wall moves far more easily, by small nuclei and with the help of heat.", "numerical_checks": "In a few early wurtzites and PbTiO₃, VASP's wall energies and barriers on the same structures lay within 3% of these. In 19 walls a search three times as wide changed no energy by over 0.1%, and lowered no barrier by over 3.4 mJ/m² (7%). In short cells of 17 wurtzites and PbTiO₃ the RPA's wall energies lay 3 to 14% over r²SCAN's, and its barriers within 9%. In AgI, CuI and CuBr its energies were 25 to 290% higher, and its barriers up to 41%. In nine fluorites its energies lay within 3%, but for the Pbca wall's, which were about 10 mJ/m² (35 to 71%) lower, and its barriers were up to 54% higher. In longer cells GaN's values moved by under 1%, and the energy and barrier of PbTiO₃'s 90° wall by 1.5 and 11%.", "series": ["Domain walls in GaN, on its own relaxed lattice, changing the wall", "The 180° wall on (31-40), an IDB* with a kink every 3½ cells, whose step moves those kinks, in bulk GaN that is strained across its polar axis, changing the biaxial strain", "The 180° wall on (31-40), an IDB* with a kink every 3½ cells, whose step moves those kinks, in crystals of the wurtzite family on their own lattices, changing the crystal"], "lab_check": "No measured barrier or binding energy was found, nor any directly measured wall energy, so those are unchecked. The main method met five of six marks on walls' structure and gap, which were set beforehand. At GaN's (10-10) wall one domain's Ga layers lie 7.5 pm along c from the other's N layers, against a measured 8 ± 1 (7% less), and the wall expands by 4.7 pm, against 0 ± 4, which is the miss (1.7% of the planes' spacing; Labat et al., doi:10.1021/acsnano.5b03857). That plane is lower than (11-20), as is seen. The gap there is unchanged within 0.4%, where luminescence suggests a fall of 0.55% (arXiv:1607.04036). That met its mark only barely, so small changes of a gap shouldn't be trusted. In GaN with 31% Sc, the steps between facing columns are 2% larger for the metals, and 15% smaller for N, than those imaged in a film that its authors modelled at that share (arXiv:2312.08645).", "wall_energy_mJ_per_m2": {"r²SCAN+rVV10": 381.1, "r²SCAN": 358.4, "PBEsol": 355.3, "LDA": 387.8, "HSE06": 346.4}, "barrier_to_one_step_mJ_per_m2": {"r²SCAN+rVV10": 153.8, "r²SCAN": 152.7, "PBEsol": 147.3, "LDA": 156.8, "HSE06": 153.1}, "agreement": "The methods agree on the sign of the wall's energy, and span 11% of the largest value. The methods agree on the sign of the barrier, and span 6% of the largest value.", "frame": "The wall lies in the xy plane, with the domain A above it and B below, and a step moves it upwards, so that B grows. From the non-polar parent, A's cations are shifted against its anions towards +x, and B's towards −x, and at a 90° wall both towards +z as well. A row is a line of atoms along x.", "in_r²SCAN+rVV10": {"single_domain": {"lattice_Å": {"a": 3.177, "c": 5.174}, "change_of_polarisation_as_the_wall_passes_by_Berry_phases_µC_per_cm2": 268.4}, "expansion_across_the_wall_pm": 5, "offset_of_A's_cation_lattice_from_B's_along_x_and_y_pm": [72, 0], "rows_across_the_wall": {"columns": "element, height above the wall (Å), shift along x (Å) from the middle of its three anions in the basal plane and the two along c", "rows": ["Ga -6.2 -0.638", "Ga -6.0 -0.638", "Ga -5.5 -0.638", "Ga -5.2 -0.637", "Ga -4.7 -0.641", "Ga -4.5 -0.636", "Ga -3.9 -0.643", "Ga -3.7 -0.639", "Ga -3.2 -0.642", "Ga -2.9 -0.639", "Ga -2.4 -0.642", "Ga -2.2 -0.637", "Ga -1.7 -0.506", "Ga -1.4 -0.639", "Ga -0.9 -0.508", "Ga -0.6 -0.504", "Ga -0.1 -0.506", "Ga 0.1 0.506", "Ga 0.6 0.504", "Ga 0.9 0.508", "Ga 1.4 0.639", "Ga 1.7 0.506", "Ga 2.2 0.637", "Ga 2.4 0.642", "Ga 2.9 0.639", "Ga 3.2 0.642", "Ga 3.7 0.639", "Ga 3.9 0.643", "Ga 4.5 0.636", "Ga 4.7 0.641", "Ga 5.2 0.636", "Ga 5.5 0.638", "Ga 6.0 0.638", "Ga 6.2 0.638", "Ga 6.7 0.638"]}, "bonds_and_charges": {"about": "An ion's neighbours are the counter-ions within 1.27 times the mean of its three shortest bonds.", "in_a_domain": {"Ga": {"ions_by_number_of_neighbours": {"4": 2}, "shortest_mean_longest_bond_Å": [1.942, 1.944, 1.949], "least_and_most_Bader_charge": [1.67, 1.67]}, "N": {"least_and_most_Bader_charge": [-1.67, -1.67]}}, "within_2.9_Å_of_the_wall": {"Ga": {"ions_by_number_of_neighbours": {"4": 14}, "shortest_mean_longest_bond_Å": [1.905, 1.938, 1.98], "least_and_most_Bader_charge": [1.67, 1.68]}, "N": {"least_and_most_Bader_charge": [-1.68, -1.67]}}, "the_same_at_the_top_of_the_step": {"Ga": {"ions_by_number_of_neighbours": {"3": 1, "4": 14}, "shortest_mean_longest_bond_Å": [1.885, 1.935, 2.044], "least_and_most_Bader_charge": [1.65, 1.69]}, "N": {"least_and_most_Bader_charge": [-1.7, -1.67]}}}, "step": {"wall's_area_in_the_cell_Å2": 59.3, "images'_energies_meV": [0, 215, 495, 569, 486, 569, 497, 214, 0], "share_of_the_step's_dipole_by_formal_charges": [0.0, 0.12, 0.24, 0.34, 0.5, 0.66, 0.75, 0.88, 1.0], "furthest_move": "Ga, by 0.68 Å", "order": "The cell's 2 moving rows go one after another.", "field_that_would_tilt_every_image_below_the_start_to_first_order_MV_per_cm": 27.0}}, "in_r²SCAN": {"lattice_Å": {"a": 3.184, "c": 5.185}, "change_of_polarisation_as_the_wall_passes_by_Berry_phases_µC_per_cm2": 267.2}, "in_PBEsol": {"lattice_Å": {"a": 3.183, "c": 5.185}, "change_of_polarisation_as_the_wall_passes_by_Berry_phases_µC_per_cm2": 267.6}, "band_edges": {"about": "On the k-mesh, with the potentials lined up in the middles of the domains.", "r²SCAN+rVV10": {"gap_of_a_single_domain_eV": 2.369, "gap_of_the_cell_with_walls_eV": 2.381, "shifts_of_its_valence_and_conduction_edges_eV": [0.02, 0.03]}, "HSE06": {"gap_of_a_single_domain_eV": 3.221, "gap_of_the_cell_with_walls_eV": 3.228, "shifts_of_its_valence_and_conduction_edges_eV": [0.03, 0.03]}}, "structure_in_r²SCAN+rVV10": {"about": "The atoms within 5.5 Å of the plane where the domains were joined, in Å.", "cell": [[5.174, 0.0, 0.0], [0.0, 11.455, 0.0], [0.0, 6.605, 26.811]], "atoms": ["Ga 2.151 5.193 -5.496", "N 0.201 5.193 -5.496", "Ga -0.436 0.346 -5.236", "N 2.788 0.347 -5.238", "Ga 2.148 2.110 -4.737", "N 0.201 2.111 -4.733", "Ga -0.435 8.716 -4.473", "N 2.789 8.715 -4.475", "Ga 2.147 -0.979 -3.975", "N 0.200 -0.976 -3.967", "Ga -0.438 5.635 -3.716", "N 2.788 5.631 -3.715", "Ga 2.147 7.391 -3.209", "N 0.200 7.394 -3.201", "Ga -0.438 2.548 -2.947", "N 2.793 2.555 -2.956", "Ga 2.147 4.309 -2.440", "N 0.205 4.308 -2.446", "Ga -0.436 -0.533 -2.177", "N 2.797 -0.538 -2.192", "Ga 2.170 1.218 -1.721", "N 0.190 1.221 -1.709", "Ga -0.438 7.844 -1.413", "N 2.797 7.835 -1.425", "Ga 2.170 9.588 -0.949", "N 0.191 9.593 -0.939", "Ga -0.417 4.789 -0.684", "N 2.781 4.771 -0.684", "Ga 2.170 6.504 -0.179", "N 0.195 6.519 -0.170", "Ga 0.259 1.678 0.179", "N 2.235 1.662 0.171", "Ga 2.846 3.392 0.684", "N -0.352 3.410 0.684", "Ga 0.259 10.048 0.950", "N 2.238 10.043 0.940", "Ga 2.867 0.338 1.414", "N -0.368 0.346 1.426", "Ga 0.260 6.963 1.721", "N 2.240 6.961 1.710", "Ga 2.866 8.715 2.178", "N -0.368 8.719 2.193", "Ga 0.282 3.873 2.440", "N 2.224 3.874 2.446", "Ga 2.867 5.633 2.947", "N -0.364 5.627 2.956", "Ga 0.282 0.791 3.209", "N 2.229 0.788 3.202", "Ga 2.867 2.547 3.715", "N -0.359 2.551 3.715", "Ga 0.283 9.160 3.977", "N 2.229 9.158 3.968", "Ga 2.865 10.920 4.474", "N -0.359 10.921 4.477", "Ga 0.281 6.072 4.737", "N 2.229 6.071 4.732", "Ga 2.865 7.835 5.238", "N -0.359 7.834 5.240", "Ga 0.279 2.989 5.496", "N 2.228 2.989 5.495"]}, "run_times": ["r²SCAN+rVV10 relaxation of the unit cell in our DFT code, with starts or steps proposed by the learned potential PET-MAD, and its Berry phases (4 atoms): 25 s on 8 vCPUs (AMD EPYC).", "r²SCAN+rVV10 relaxations and elastic bands of a clean wall in our DFT code, with starts or steps proposed by the learned potential PET-MAD (140 atoms): 1,387 s on 8 vCPUs (AMD EPYC).", "r²SCAN+rVV10 single points in our DFT code, with a search for lower electronic states (140 atoms): 268 s on 8 vCPUs (AMD EPYC).", "LDA relaxation of the unit cell in our DFT code, with starts or steps proposed by the learned potential PET-MAD, and its Berry phases (4 atoms): 28 s on 8 vCPUs (AMD EPYC).", "LDA single points in our DFT code, with a search for lower electronic states (140 atoms): 131 s on 8 vCPUs (AMD EPYC).", "HSE06 relaxation of the unit cell in our DFT code, with starts or steps proposed by the learned potential PET-MAD (4 atoms): 28 s on 8 vCPUs (AMD EPYC).", "HSE06 single points in our DFT code, with a search for lower electronic states (140 atoms): 69 s on one H100.", "r²SCAN relaxation of the unit cell in our DFT code, with starts or steps proposed by the learned potential PET-MAD, and its Berry phases (4 atoms): 25 s on 8 vCPUs (AMD EPYC).", "r²SCAN relaxations and elastic bands of a clean wall in our DFT code, with starts or steps proposed by the learned potential PET-MAD (140 atoms): 1,372 s on 8 vCPUs (AMD EPYC).", "r²SCAN single points in our DFT code, with a search for lower electronic states (140 atoms): 172 s on 8 vCPUs (AMD EPYC).", "PBEsol relaxation of the unit cell in our DFT code, with starts or steps proposed by the learned potential PET-MAD, and its Berry phases (4 atoms): 22 s on 8 vCPUs (AMD EPYC).", "PBEsol relaxations and elastic bands of a clean wall in our DFT code, with starts or steps proposed by the learned potential PET-MAD (140 atoms): 1,227 s on 8 vCPUs (AMD EPYC).", "PBEsol single points in our DFT code, with a search for lower electronic states (140 atoms): 132 s on 8 vCPUs (AMD EPYC)."]}